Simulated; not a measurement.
{"subject": "Diffusion of Si along the coincidence interface of Cu(111) with N-terminated wurtzite AlN(000-1)", "series": ["Solutes and the host's own atoms diffusing along the coincidence interface of Cu(111) with N-terminated wurtzite AlN(000-1), in which the moving element changes", "Diffusion of Si along interfaces of Cu (fcc), in which the liner or cap changes"], "method": "Plane-wave PAW r²SCAN, at a cutoff of 510 eV, with no spin–orbit coupling, zero-point energy, tunnelling or entropy. The periodic cell has 160 sites and one defect, 9.1 Å from its images. Its size is fixed, as are the atoms at its second interface, 14.5 Å away through the Cu and 10.2 Å on the other side. The perfect crystal's cell has 108 sites, and meshes that are about as dense. A learned potential proposed the defect's forms and the hops between them, some of several atoms at once, from 4.5 Å into the Cu, where heights are negative, to 1.0 Å beyond the interface. The guest wasn't tried on the sites of the AlN or inside that, where it may lie lower. An optimiser of ours then relaxed on r²SCAN's forces the forms that might be lowest, and the forms and saddles of the lowest routes, aiming at 0.03 eV/Å, on 6 k-points and with a Gaussian smearing of 0.25 eV. Those runs had no spin. It passed by those of the host's hops that the potential, corrected by the case's DFT results, put about 0.3 eV or more under their route's top. Hops in which atoms pass from site to site in a ring round the cell were left out. Each relaxed hop was traced from end to end, in steps that move no atom by more than about 1 Å, so a short one may have no points but its ends and its top. No frequencies were calculated. Each energy is a single point on 34 k-points, with a search for lower electronic states, extrapolated from a smearing of 0.15 eV. There the program solves a few k-points and interpolates to the rest, and the search's trials take a coarser mesh. The other methods are such single points on r²SCAN's deciding structures, on 34 k-points, scaled to their own volume of Cu: PBEsol (480 eV, lengths × 0.9964) and RPBE (480 eV, lengths × 1.0269). Lengths, charges and moments are r²SCAN's. A route is a chain of hops that carries Si on without end, at least partly along the named direction, and its migration barrier is its highest point over that defect's lowest form. A guest and its vacancy or extra atom travel together, within about half the cell's width, so routes on which they part are left out. Each activation energy counts from the lowest state in its own cell, so where the interface binds the mover it can have a higher one than the crystal and still carry more. An activation energy adds the cost of forming that defect from the lowest state of Si in the same cell, with the host's atoms taken from or given to the perfect crystal.", "known_errors": "In random cases without a gap, a second search, twice as hard and on another potential, changed the easiest direction's value by 0.03 eV on average (2% of the mean value), and by over 0.1 eV in 4 of 32, and the other direction's by 0.02 eV on average (1% of the mean value), and by over 0.1 eV in 3 of 32. In tests, mostly of metals' grain boundaries, a new search in a cell of about twice the area changed the easiest direction's value by 0.15 eV on average (8% of the mean value), and by over 0.1 eV in 7 of 12, and the other direction's by 0.13 eV on average (6% of the mean value), and by over 0.1 eV in 3 of 11. One ordered boundary or interface at 0 K isn't a real one, which is more disordered and has many routes.", "lab_check": "This sort missed its lab check, of activation energies along wires' interfaces. Differences between liners or caps were off by 0.39 eV, or 128% of their measured size. Real liners and caps are often amorphous, and ours are crystals.", "clean_interface": {"method": "r²SCAN", "surface_cells_of_wire_and_partner": [13, 9], "angle_between_their_shortest_lattice_vectors_deg": 13.9, "wire_strain_percent": 0, "partner_principal_strains_percent": [-2.2, -2.2], "wire_thickness_A": 14.5, "partner_thickness_A": 10.3, "wire_atoms_in_a_full_layer": 13, "wire_atoms_added_at_the_interface": -3, "wires_outer_layers": [{"atoms": 10, "spacing_from_the_partners_first_layer_A": 1.85}], "pairs_across_the_interface": {"Cu-Al": {"shortest_A": 2.76, "within_3.04_A": {"pairs_per_nm2": 25.0, "mean_A": 2.9}}, "Cu-N": {"shortest_A": 1.92, "within_2.44_A": {"pairs_per_nm2": 16.7, "mean_A": 2.06}}}, "work_of_parting_one_layer_within_the_wire_J_m2": 3.4, "found_by": "learned potentials' searches over translations and the number of the wire's atoms, with the lowest forms relaxed in r²SCAN. The orientation and termination were chosen, and the interface was kept sharp."}, "doubts": ["Some of these results are doubtful; see the notes after them."], "in_the_perfect_crystal": [{"defect": "Si on a site", "searched": {"PET-MAD": {"starts": 5, "forms": 1}, "r²SCAN": {"forms": 1}}, "forms": [{"form": "A", "Si": {"neighbours_A": {"Cu": [2.52, 2.52, 2.52, 2.52, 2.52, 2.52, 2.52, 2.52, 2.52, 2.52, 2.52, 2.52]}, "next_atom_beyond_those_A": 3.6, "Voronoi_volume_A3": 11.3, "from_the_nearest_Cu_site_A": 0.0, "Bader_charge_e": 0.1}, "over_the_lowest_form_eV": {"r²SCAN": 0.0}}], "lowest_form_over_the_lowest_state_of_Si_here_eV": {"r²SCAN": 0.0, "PBEsol": 0.0, "RPBE": 0.0}}, {"defect": "Si in place of Cu, with one Cu vacancy", "searched": {"PET-MAD": {"starts": 20, "forms": 6, "paths": 10}, "r²SCAN": {"forms": 3, "paths": 2}}, "forms": [{"form": "A", "Si": {"neighbours_A": {"Cu": [2.48, 2.48, 2.48, 2.48, 2.51, 2.52, 2.52, 2.52, 2.52, 2.52, 2.53]}, "next_atom_beyond_those_A": 3.58, "Voronoi_volume_A3": 11.9, "from_the_nearest_Cu_site_A": 0.01, "Bader_charge_e": 0.1}, "emptiest_Cu_site_before_it_was_emptied": {"neighbours_A": {"Cu": [2.53, 2.53, 2.53, 2.53, 2.53, 2.53, 2.53, 2.53, 2.53, 2.53, 2.53, 2.53]}, "next_atom_beyond_those_A": 3.58, "Voronoi_volume_A3": 11.4}, "nearest_atom_to_that_site_now_A": 2.47, "Si_to_that_A": 2.52, "over_the_lowest_form_eV": {"r²SCAN": 0.0}}, {"form": "B", "Si": {"neighbours_A": {"Cu": [2.5, 2.5, 2.5, 2.5, 2.51, 2.51, 2.52, 2.52, 2.53, 2.53, 2.53, 2.53]}, "next_atom_beyond_those_A": 3.6, "Voronoi_volume_A3": 11.3, "from_the_nearest_Cu_site_A": 0.03, "Bader_charge_e": 0.09}, "emptiest_Cu_site_before_it_was_emptied": {"neighbours_A": {"Cu": [2.53, 2.53, 2.53, 2.53, 2.53, 2.53, 2.53, 2.53, 2.53, 2.53, 2.53, 2.53]}, "next_atom_beyond_those_A": 3.58, "Voronoi_volume_A3": 11.4}, "nearest_atom_to_that_site_now_A": 2.49, "Si_to_that_A": 3.54, "over_the_lowest_form_eV": {"r²SCAN": 0.04}}], "lowest_form_over_the_lowest_state_of_Si_here_eV": {"r²SCAN": 1.04, "PBEsol": 1.14, "RPBE": 0.91}, "main_hops": [{"hop": 1, "between_forms": ["A", "A"], "atoms_that_move_A": [["Cu", 2.42]], "Cu_at_the_top": {"neighbours_A": {"Si": [2.29], "Cu": [2.33, 2.35, 2.36, 2.67, 2.67, 2.76, 2.76]}, "next_atom_beyond_those_A": 3.26, "Voronoi_volume_A3": 14.3, "Bader_charge_e": 0.02}, "top_over_its_two_ends_eV": {"r²SCAN": [0.68, 0.68]}, "top_over_the_lowest_form_eV": {"r²SCAN": 0.68}}, {"hop": 2, "between_forms": ["A", "A"], "atoms_that_move_A": [["Si", 2.52]], "Si_at_the_top": {"neighbours_A": {"Cu": [2.28, 2.29, 2.29, 2.29, 2.72, 2.72, 2.72, 2.72]}, "next_atom_beyond_those_A": 3.33, "Voronoi_volume_A3": 14.1, "Bader_charge_e": 0.31}, "top_over_its_two_ends_eV": {"r²SCAN": [0.77, 0.77]}, "top_over_the_lowest_form_eV": {"r²SCAN": 0.77}}], "lowest_route_in_any_direction": {"hops_in_a_repeat": 4, "repeat_A": 2.53, "highest_hop": 2, "migration_barrier_eV": {"r²SCAN": 0.77, "PBEsol": 0.73, "RPBE": 0.65}}}, {"defect": "Si as an interstitial, or on a site beside an interstitial Cu atom", "not_calculated": "The learned potential put this defect's forms, and any routes that it found, over 1 eV above another's."}], "at_the_interface": [{"defect": "Si on a site", "searched": {"PET-MAD": {"starts": 25, "forms": 9}, "r²SCAN": {"forms": 4}}, "forms": [{"form": "A", "Si": {"height_A": -0.96, "neighbours_A": {"N": [1.77]}, "next_atom_beyond_those_A": 2.31, "Voronoi_volume_A3": 13.0, "from_the_nearest_Cu_site_A": 0.21, "Bader_charge_e": 1.04}, "over_the_lowest_form_eV": {"r²SCAN": 0.0}}, {"form": "B", "Si": {"height_A": -0.91, "neighbours_A": {"N": [1.78]}, "next_atom_beyond_those_A": 2.4, "Voronoi_volume_A3": 11.9, "from_the_nearest_Cu_site_A": 0.2, "Bader_charge_e": 0.97}, "over_the_lowest_form_eV": {"r²SCAN": 0.02}}], "lowest_form_over_the_lowest_state_of_Si_here_eV": {"r²SCAN": 0.0, "PBEsol": 0.0, "RPBE": 0.08}}, {"defect": "Si in place of Cu, with one Cu vacancy", "searched": {"PET-MAD": {"starts": 192, "forms": 154, "paths": 367}, "r²SCAN": {"forms": 23, "paths": 19, "further_tops_looked_at": 24}}, "forms": [{"form": "A", "Si": {"height_A": -0.94, "neighbours_A": {"N": [1.75]}, "next_atom_beyond_those_A": 2.31, "Voronoi_volume_A3": 13.1, "from_the_nearest_Cu_site_A": 0.21, "Bader_charge_e": 1.09}, "emptiest_Cu_site_before_it_was_emptied": {"height_A": -0.8, "neighbours_A": {"N": [2.41, 2.41, 2.41], "Cu": [2.44, 2.44, 2.44, 2.55, 2.55, 2.55], "Al": [2.88, 2.88, 2.88]}, "next_atom_beyond_those_A": 3.63, "Voronoi_volume_A3": 13.0}, "nearest_atom_to_that_site_now_A": 2.26, "Si_to_that_A": 3.89, "over_the_lowest_form_eV": {"r²SCAN": 0.0}}, {"form": "B", "Si": {"height_A": -0.9, "neighbours_A": {"N": [1.76]}, "next_atom_beyond_those_A": 2.37, "Voronoi_volume_A3": 12.0, "from_the_nearest_Cu_site_A": 0.22, "Bader_charge_e": 1.04}, "emptiest_Cu_site_before_it_was_emptied": {"height_A": -0.8, "neighbours_A": {"N": [2.41, 2.41, 2.41], "Cu": [2.44, 2.44, 2.44, 2.55, 2.55, 2.55], "Al": [2.88, 2.88, 2.88]}, "next_atom_beyond_those_A": 3.63, "Voronoi_volume_A3": 13.0}, "nearest_atom_to_that_site_now_A": 2.24, "Si_to_that_A": 4.6, "over_the_lowest_form_eV": {"r²SCAN": 0.04}}, {"form": "C", "Si": {"height_A": -0.94, "neighbours_A": {"N": [1.76]}, "next_atom_beyond_those_A": 2.28, "Voronoi_volume_A3": 13.8, "from_the_nearest_Cu_site_A": 0.4, "Bader_charge_e": 1.09}, "emptiest_Cu_site_before_it_was_emptied": {"height_A": -0.8, "neighbours_A": {"N": [2.41, 2.41, 2.41], "Cu": [2.44, 2.44, 2.44, 2.55, 2.55, 2.55], "Al": [2.88, 2.88, 2.88]}, "next_atom_beyond_those_A": 3.63, "Voronoi_volume_A3": 13.0}, "nearest_atom_to_that_site_now_A": 2.28, "Si_to_that_A": 2.32, "over_the_lowest_form_eV": {"r²SCAN": 0.07}}, {"form": "D", "Si": {"height_A": -0.91, "neighbours_A": {"N": [1.75]}, "next_atom_beyond_those_A": 2.24, "Voronoi_volume_A3": 14.0, "from_the_nearest_Cu_site_A": 1.09, "Bader_charge_e": 1.15}, "emptiest_Cu_site_before_it_was_emptied": {"height_A": -0.8, "neighbours_A": {"N": [2.41, 2.41, 2.41], "Cu": [2.44, 2.44, 2.44, 2.55, 2.55, 2.55], "Al": [2.88, 2.88, 2.88]}, "next_atom_beyond_those_A": 3.63, "Voronoi_volume_A3": 13.0}, "nearest_atom_to_that_site_now_A": 2.2, "Si_to_that_A": 2.23, "over_the_lowest_form_eV": {"r²SCAN": 0.11}}, {"form": "E", "Si": {"height_A": -0.58, "neighbours_A": {"N": [1.84, 1.97]}, "next_atom_beyond_those_A": 2.48, "Voronoi_volume_A3": 12.4, "from_the_nearest_Cu_site_A": 1.28, "Bader_charge_e": 1.43}, "emptiest_Cu_site_before_it_was_emptied": {"height_A": -0.92, "neighbours_A": {"N": [1.98]}, "next_atom_beyond_those_A": 2.42, "Voronoi_volume_A3": 12.8}, "nearest_atom_to_that_site_now_A": 1.71, "Si_to_that_A": 1.71, "host_atoms_well_off_their_sites": 1, "over_the_lowest_form_eV": {"r²SCAN": 0.93}}], "lowest_form_over_the_lowest_state_of_Si_here_eV": {"r²SCAN": 0.14, "PBEsol": 0.24, "RPBE": 0.0}, "main_hops": [{"hop": 1, "between_forms": ["D", "E"], "atoms_that_move_A": [["Cu", 2.94], ["Cu", 2.18], ["Cu", 2.05], ["Si", 1.05]], "Si_at_the_top": {"height_A": -0.47, "neighbours_A": {"N": [1.83, 1.9]}, "next_atom_beyond_those_A": 2.36, "Voronoi_volume_A3": 11.9}, "top_over_its_two_ends_eV": {"r²SCAN": [1.32, 0.5]}, "top_over_the_lowest_form_eV": {"r²SCAN": 1.44}}], "lowest_route_along_[-101]": {"highest_hop": 1, "migration_barrier_eV": {"r²SCAN": 1.44, "PBEsol": 1.26, "RPBE": 1.54}}, "lowest_route_along_[1-21]": {"highest_hop": 1, "migration_barrier_eV": {"r²SCAN": 1.44, "PBEsol": 1.26, "RPBE": 1.54}}}, {"defect": "Si as an interstitial, or on a site beside an interstitial Cu atom", "searched": {"PET-MAD": {"starts": 211, "forms": 103, "paths": 730}, "r²SCAN": {"forms": 20, "paths": 9, "further_tops_looked_at": 12}}, "forms": [{"form": "A", "Si": {"height_A": -0.9, "neighbours_A": {"N": [1.8]}, "next_atom_beyond_those_A": 2.47, "Voronoi_volume_A3": 11.2, "from_the_nearest_Cu_site_A": 0.2, "Bader_charge_e": 0.86}, "Cu_atom_farthest_off_a_site": {"height_A": -0.89, "neighbours_A": {"N": [2.32, 2.38], "Cu": [2.37, 2.43, 2.48, 2.5, 2.51, 2.53, 2.56, 2.69], "Al": [2.68]}, "next_atom_beyond_those_A": 2.99, "Voronoi_volume_A3": 11.8, "from_the_nearest_Cu_site_A": 1.65}, "Si_to_that_A": 4.33, "host_atoms_well_off_their_sites": 3, "over_the_lowest_form_eV": {"r²SCAN": 0.0}}, {"form": "B", "Si": {"height_A": -0.92, "neighbours_A": {"N": [1.8]}, "next_atom_beyond_those_A": 2.38, "Voronoi_volume_A3": 11.7, "from_the_nearest_Cu_site_A": 0.14, "Bader_charge_e": 0.91}, "Cu_atom_farthest_off_a_site": {"height_A": -0.93, "neighbours_A": {"N": [2.24, 2.48], "Cu": [2.34, 2.44, 2.47, 2.5, 2.52, 2.54, 2.59, 2.82], "Al": [2.65]}, "next_atom_beyond_those_A": 3.14, "Voronoi_volume_A3": 11.9, "from_the_nearest_Cu_site_A": 1.47}, "Si_to_that_A": 4.22, "host_atoms_well_off_their_sites": 3, "over_the_lowest_form_eV": {"r²SCAN": 0.06}}, {"form": "C", "Si": {"height_A": -0.85, "neighbours_A": {"N": [1.87]}, "next_atom_beyond_those_A": 2.34, "Voronoi_volume_A3": 10.9, "from_the_nearest_Cu_site_A": 0.82, "Bader_charge_e": 0.88}, "Cu_atom_farthest_off_a_site": {"height_A": -0.95, "neighbours_A": {"N": [2.36, 2.59, 2.73], "Cu": [2.36, 2.45, 2.46, 2.48, 2.53, 2.69, 2.74], "Si": [2.4], "Al": [2.93]}, "next_atom_beyond_those_A": 3.02, "Voronoi_volume_A3": 12.1, "from_the_nearest_Cu_site_A": 1.48}, "Si_to_that_A": 2.4, "host_atoms_well_off_their_sites": 3, "over_the_lowest_form_eV": {"r²SCAN": 0.83}}, {"form": "D", "Si": {"height_A": -0.91, "neighbours_A": {"N": [1.86]}, "next_atom_beyond_those_A": 2.3, "Voronoi_volume_A3": 11.7, "from_the_nearest_Cu_site_A": 0.74, "Bader_charge_e": 0.9}, "Cu_atom_farthest_off_a_site": {"height_A": -0.89, "neighbours_A": {"N": [2.1, 2.72], "Cu": [2.34, 2.4, 2.43, 2.51, 2.57, 2.58, 2.6], "Si": [2.6], "Al": [2.63]}, "next_atom_beyond_those_A": 3.2, "Voronoi_volume_A3": 11.5, "from_the_nearest_Cu_site_A": 1.86}, "Si_to_that_A": 2.6, "host_atoms_well_off_their_sites": 1, "over_the_lowest_form_eV": {"r²SCAN": 1.02}}], "lowest_form_over_the_lowest_state_of_Si_here_eV": {"r²SCAN": 0.15, "PBEsol": 0.01, "RPBE": 0.35}, "main_hops": [{"hop": 1, "between_forms": ["one that isn't listed", "D"], "atoms_that_move_A": [["Cu", 1.92], ["Cu", 1.6], ["Si", 1.6]], "Si_at_the_top": {"height_A": -0.92, "neighbours_A": {"N": [1.81]}, "next_atom_beyond_those_A": 2.26, "Voronoi_volume_A3": 12.5, "Bader_charge_e": 0.95}, "top_over_the_lowest_form_eV": {"r²SCAN": 1.08}}, {"hop": 2, "between_forms": ["one that isn't listed", "C"], "atoms_that_move_A": [["Cu", 1.87], ["Si", 1.36], ["Cu", 1.03]], "Si_at_the_top": {"height_A": -0.84, "neighbours_A": {"N": [1.8]}, "next_atom_beyond_those_A": 2.29, "Voronoi_volume_A3": 11.6, "Bader_charge_e": 0.94}, "top_over_the_lowest_form_eV": {"r²SCAN": 1.09}}, {"hop": 3, "between_forms": ["one that isn't listed", "one that isn't listed"], "atoms_that_move_A": [["Cu", 2.78], ["Si", 2.43], ["Cu", 1.6], ["Cu", 1.11], ["Cu", 0.84]], "Si_at_the_top": {"height_A": -0.7, "neighbours_A": {"N": [2.04, 2.1]}, "next_atom_beyond_those_A": 2.39, "Voronoi_volume_A3": 11.0}, "top_over_the_lowest_form_eV": {"r²SCAN": 1.1}}, {"hop": 4, "between_forms": ["D", "C"], "atoms_that_move_A": [["Si", 1.14], ["Cu", 1.1], ["Cu", 0.87]], "Si_at_the_top": {"height_A": -0.68, "neighbours_A": {"N": [1.99, 2.15]}, "next_atom_beyond_those_A": 2.41, "Voronoi_volume_A3": 11.1}, "top_over_its_two_ends_eV": {"r²SCAN": [0.17, 0.35]}, "top_over_the_lowest_form_eV": {"r²SCAN": 1.18}}], "lowest_route_along_[-101]": {"highest_hop": 4, "migration_barrier_eV": {"r²SCAN": 1.18, "PBEsol": 1.04, "RPBE": 1.03}}, "lowest_route_along_[1-21]": {"highest_hop": 4, "migration_barrier_eV": {"r²SCAN": 1.18, "PBEsol": 1.04, "RPBE": 1.03}}}], "result": {"in the perfect crystal": {"carried_in_r²SCAN_by": "Si in place of Cu, with one Cu vacancy", "activation_energy_eV": {"r²SCAN": 1.81, "PBEsol": 1.87, "RPBE": 1.56}}, "along [-101]": {"carried_in_r²SCAN_by": "Si as an interstitial, or on a site beside an interstitial Cu atom", "activation_energy_eV": {"r²SCAN": 1.34, "PBEsol": 1.05, "RPBE": 1.38}}, "along [1-21]": {"carried_in_r²SCAN_by": "Si as an interstitial, or on a site beside an interstitial Cu atom", "activation_energy_eV": {"r²SCAN": 1.34, "PBEsol": 1.05, "RPBE": 1.38}}, "easiest_top_over_the_lowest_state_in_the_perfect_crystal_eV": {"r²SCAN": 0.8, "PBEsol": 0.47, "RPBE": 0.82}, "easiest_direction_less_the_perfect_crystal_eV": {"r²SCAN": -0.48, "PBEsol": -0.82, "RPBE": -0.18}, "with_the_segregation_energy_counted": {"about": "That difference plus the segregation energy is the change in the activation energy of the flux of Si, while it's dilute and in equilibrium with the perfect crystal. A strongly bound one soon fills its sites, and then gains less.", "easiest_direction_less_the_perfect_crystal_eV": {"r²SCAN": -1.02, "PBEsol": -1.4, "RPBE": -0.74}, "agreement": "The methods agree on the sign. In r²SCAN, PBEsol and RPBE that flux has a lower activation energy along the interface. They span 0.66 eV, or 47% of the largest."}, "log10_rates": {"about": "The common logarithm of (kT/h) exp(−E/kT), per second, with that activation energy as E. The prefactor is assumed, and entropies and correlation are left out, so it may be off by a few powers of ten.", "at_100_C": {"easiest direction": {"r²SCAN": -5.2, "PBEsol": -1.3, "RPBE": -5.7, "spread": 4.4}, "perfect crystal": {"r²SCAN": -11.6, "PBEsol": -12.4, "RPBE": -8.2, "spread": 4.2}}, "at_400_C": {"easiest direction": {"r²SCAN": 3.1, "PBEsol": 5.3, "RPBE": 2.8, "spread": 2.5}, "perfect crystal": {"r²SCAN": -0.4, "PBEsol": -0.9, "RPBE": 1.5, "spread": 2.4}}}}, "structures": {"of": "Si as an interstitial, or on a site beside an interstitial Cu atom, at the interface, relaxed in r²SCAN", "cell_A": [[8.849, 2.1896, 0.0], [-6.3207, 6.5687, 0.0], [0.0, 0.0, 24.7168]], "interface_at_z_A": 12.36, "symbols": "N N N N N N N N N Al Al Al Al Al Al Al Al Al Cu Cu Cu Cu Cu Cu Cu Cu Cu Cu Cu Cu Cu N N N N N N N N N Al Al Al Al Al Al Al Al Al N N N N N N N N N Al Al Al Al Al Al Al Al Al N N N N N N N N N Al Al Al Al Al Al Al Al Al Cu Cu Cu Cu Cu Cu Cu Cu Cu Cu Cu Cu Cu Cu Cu Cu Cu Cu Cu Cu Cu Cu Cu Cu Cu Cu Cu Cu Cu Cu Cu Cu Cu Cu Cu Cu Cu Cu Cu Cu Cu Cu Cu Cu Cu Cu Cu Cu Cu Cu Cu Cu Cu Cu Cu Cu Cu Cu Cu Cu Cu Cu Cu Cu Cu Cu Cu Cu Cu Cu Cu Cu Cu Cu Cu Si", "lowest_form_A": [[-2.94, 5.58, 20.79], [-0.85, 3.39, 20.79], [-0.0, 6.32, 20.79], [1.27, 1.2, 20.8], [2.1, 4.13, 20.8], [2.95, 7.04, 20.79], [4.22, 1.95, 20.8], [5.05, 4.87, 20.79], [7.16, 2.67, 20.79], [-3.35, 7.28, 21.42], [-1.26, 5.09, 21.43], [-0.41, 8.02, 21.44], [0.83, 2.9, 21.42], [1.68, 5.84, 21.44], [2.53, 8.74, 21.44], [3.79, 3.66, 21.42], [-4.21, 4.38, 21.43], [6.73, 4.37, 21.43], [5.06, 5.32, 23.73], [-5.07, 5.36, 23.77], [-0.0, 0.98, 23.82], [-1.25, 3.17, 23.73], [-2.55, 5.35, 23.73], [2.51, 0.97, 23.88], [1.28, 3.16, 23.88], [0.02, 5.35, 23.77], [-1.28, 7.52, 23.82], [3.79, 3.14, 23.88], [2.55, 5.34, 23.82], [1.26, 7.53, 23.75], [6.32, 3.14, 23.77], [-3.31, 7.31, 13.29], [-1.17, 5.13, 13.31], [-0.37, 8.05, 13.24], [0.91, 2.94, 13.26], [1.75, 5.88, 13.26], [8.89, 2.24, 13.3], [3.84, 3.65, 13.32], [-4.15, 4.4, 13.27], [6.79, 4.39, 13.24], [-2.88, 5.6, 13.82], [-0.81, 3.42, 13.88], [0.07, 6.34, 13.88], [1.33, 1.21, 13.89], [2.18, 4.18, 13.89], [3.02, 7.1, 13.82], [4.26, 1.96, 13.89], [5.1, 4.89, 13.81], [7.22, 2.7, 13.89], [-2.9, 5.61, 15.75], [-0.8, 3.4, 15.77], [0.05, 6.34, 15.78], [1.31, 1.24, 15.78], [2.13, 4.15, 15.78], [2.99, 7.07, 15.75], [4.26, 1.95, 15.79], [5.09, 4.88, 15.75], [7.19, 2.69, 15.78], [-3.33, 7.3, 16.38], [-1.22, 5.12, 16.36], [-0.38, 8.04, 16.4], [0.88, 2.93, 16.4], [1.73, 5.86, 16.38], [2.56, 8.77, 16.37], [3.83, 3.66, 16.37], [4.68, 6.58, 16.35], [6.77, 4.39, 16.38], [-3.35, 7.3, 18.28], [-1.24, 5.11, 18.27], [-0.4, 8.03, 18.29], [0.86, 2.92, 18.29], [1.71, 5.84, 18.28], [2.55, 8.76, 18.28], [3.81, 3.65, 18.28], [4.66, 6.57, 18.26], [6.76, 4.38, 18.28], [-2.93, 5.59, 18.88], [-0.83, 3.4, 18.89], [0.02, 6.32, 18.89], [1.28, 1.21, 18.89], [2.13, 4.14, 18.89], [2.97, 7.06, 18.89], [4.23, 1.95, 18.89], [5.07, 4.87, 18.88], [7.18, 2.68, 18.89], [6.28, 4.58, 1.12], [-3.85, 4.58, 1.12], [-5.12, 6.77, 1.18], [-0.05, 2.4, 1.17], [-1.31, 4.59, 1.12], [-2.57, 6.76, 1.17], [2.48, 2.4, 1.21], [1.22, 4.6, 1.19], [-0.04, 6.78, 1.16], [5.02, 2.39, 1.19], [3.75, 4.59, 1.18], [2.48, 6.78, 1.16], [7.54, 2.39, 1.16], [-1.36, 1.64, 3.21], [-2.62, 3.83, 3.19], [-3.88, 6.02, 3.22], [1.17, 1.64, 3.23], [-0.1, 3.83, 3.21], [-1.35, 6.01, 3.21], [3.71, 1.64, 3.24], [2.44, 3.84, 3.24], [1.18, 6.02, 3.23], [6.24, 1.64, 3.23], [4.97, 3.84, 3.22], [3.7, 6.03, 3.22], [2.44, 8.21, 3.23], [-2.66, 5.26, 5.28], [2.39, 0.89, 5.28], [1.13, 3.08, 5.28], [-0.13, 5.26, 5.29], [-1.4, 7.45, 5.28], [3.66, 3.07, 5.29], [2.4, 5.26, 5.29], [1.13, 7.45, 5.29], [6.19, 3.08, 5.28], [4.93, 5.26, 5.28], [-5.19, 5.27, 5.28], [-0.14, 0.89, 5.29], [-1.39, 3.08, 5.28], [-1.43, 4.52, 7.35], [-2.72, 6.72, 7.33], [2.34, 2.32, 7.36], [1.08, 4.5, 7.36], [-0.19, 6.71, 7.33], [4.89, 2.33, 7.34], [3.63, 4.5, 7.35], [2.35, 6.68, 7.33], [7.42, 2.31, 7.34], [6.17, 4.51, 7.34], [-3.97, 4.51, 7.33], [-5.25, 6.7, 7.35], [-0.16, 2.33, 7.37], [-0.25, 3.73, 9.45], [-1.54, 5.99, 9.4], [3.62, 1.62, 9.4], [2.3, 3.78, 9.43], [0.97, 5.95, 9.4], [6.12, 1.58, 9.42], [4.9, 3.8, 9.43], [3.57, 5.92, 9.4], [2.32, 8.05, 9.4], [-1.44, 1.51, 9.4], [-2.75, 3.79, 9.39], [-4.01, 5.93, 9.39], [1.08, 1.54, 9.46], [-0.56, 5.1, 11.43], [-1.45, 7.43, 11.46], [3.57, 3.22, 11.42], [2.15, 5.26, 11.4], [1.0, 7.36, 11.47], [-4.07, 4.47, 11.36], [-0.08, 0.63, 11.42], [6.09, 2.97, 11.47], [2.45, 0.79, 11.4], [-1.66, 2.88, 11.39], [0.97, 2.97, 11.46]], "top_of_the_easiest_route_A": [[-2.94, 5.58, 20.79], [-0.85, 3.39, 20.79], [-0.0, 6.32, 20.79], [1.27, 1.2, 20.8], [2.1, 4.13, 20.8], [2.95, 7.04, 20.79], [4.22, 1.95, 20.8], [5.05, 4.87, 20.79], [7.16, 2.67, 20.79], [-3.35, 7.28, 21.42], [-1.26, 5.09, 21.43], [-0.41, 8.02, 21.44], [0.83, 2.9, 21.42], [1.68, 5.84, 21.44], [2.53, 8.74, 21.44], [3.79, 3.66, 21.42], [-4.21, 4.38, 21.43], [6.73, 4.37, 21.43], [5.06, 5.32, 23.73], [-5.07, 5.36, 23.77], [-0.0, 0.98, 23.82], [-1.25, 3.17, 23.73], [-2.55, 5.35, 23.73], [2.51, 0.97, 23.88], [1.28, 3.16, 23.88], [0.02, 5.35, 23.77], [-1.28, 7.52, 23.82], [3.79, 3.14, 23.88], [2.55, 5.34, 23.82], [1.26, 7.53, 23.75], [6.32, 3.14, 23.77], [-3.3, 7.32, 13.28], [-1.19, 5.12, 13.33], [-0.29, 8.01, 13.22], [0.9, 2.98, 13.35], [1.68, 6.02, 13.15], [8.92, 2.26, 13.37], [3.83, 3.67, 13.28], [-4.17, 4.4, 13.27], [6.78, 4.38, 13.25], [-2.89, 5.6, 13.83], [-0.8, 3.41, 13.88], [0.01, 6.31, 13.98], [1.35, 1.28, 13.88], [2.15, 4.2, 13.83], [3.04, 7.14, 13.86], [4.27, 1.97, 13.85], [5.1, 4.89, 13.81], [7.24, 2.73, 13.92], [-2.91, 5.61, 15.76], [-0.81, 3.41, 15.79], [0.04, 6.35, 15.82], [1.32, 1.25, 15.79], [2.14, 4.19, 15.74], [2.98, 7.08, 15.76], [4.27, 1.96, 15.75], [5.09, 4.88, 15.75], [7.19, 2.69, 15.79], [-3.32, 7.31, 16.38], [-1.24, 5.11, 16.39], [-0.39, 8.06, 16.41], [0.88, 2.95, 16.37], [1.74, 5.87, 16.41], [2.58, 8.79, 16.38], [3.83, 3.67, 16.35], [4.68, 6.58, 16.36], [6.76, 4.4, 16.39], [-3.34, 7.31, 18.28], [-1.24, 5.11, 18.28], [-0.4, 8.04, 18.3], [0.87, 2.93, 18.28], [1.71, 5.85, 18.3], [2.55, 8.77, 18.28], [3.81, 3.66, 18.26], [4.66, 6.58, 18.27], [6.76, 4.38, 18.28], [-2.93, 5.6, 18.89], [-0.83, 3.41, 18.89], [0.02, 6.33, 18.9], [1.29, 1.22, 18.89], [2.13, 4.14, 18.9], [2.98, 7.07, 18.89], [4.23, 1.96, 18.9], [5.07, 4.88, 18.88], [7.18, 2.68, 18.9], [6.28, 4.57, 1.12], [-3.84, 4.57, 1.12], [-5.12, 6.76, 1.18], [-0.05, 2.39, 1.17], [-1.31, 4.58, 1.12], [-2.57, 6.75, 1.17], [2.48, 2.38, 1.21], [1.22, 4.59, 1.18], [-0.04, 6.76, 1.16], [5.03, 2.38, 1.18], [3.76, 4.58, 1.18], [2.48, 6.77, 1.16], [7.54, 2.38, 1.16], [-1.36, 1.62, 3.2], [-2.62, 3.81, 3.18], [-3.88, 5.99, 3.2], [1.17, 1.62, 3.22], [-0.09, 3.81, 3.21], [-1.34, 5.99, 3.2], [3.71, 1.61, 3.23], [2.44, 3.82, 3.23], [1.18, 6.0, 3.23], [6.24, 1.62, 3.22], [4.97, 3.81, 3.22], [3.71, 6.0, 3.21], [2.44, 8.19, 3.22], [-2.65, 5.23, 5.26], [2.39, 0.85, 5.27], [1.13, 3.05, 5.28], [-0.12, 5.24, 5.28], [-1.39, 7.42, 5.28], [3.67, 3.04, 5.27], [2.4, 5.23, 5.28], [1.14, 7.42, 5.28], [6.19, 3.04, 5.28], [4.93, 5.24, 5.26], [-5.19, 5.23, 5.28], [-0.14, 0.86, 5.28], [-1.4, 3.05, 5.27], [-1.43, 4.48, 7.31], [-2.71, 6.68, 7.31], [2.35, 2.28, 7.33], [1.08, 4.47, 7.35], [-0.16, 6.66, 7.35], [4.89, 2.28, 7.33], [3.64, 4.44, 7.32], [2.34, 6.63, 7.33], [7.42, 2.27, 7.34], [6.17, 4.47, 7.34], [-3.96, 4.47, 7.31], [-5.24, 6.65, 7.32], [-0.16, 2.28, 7.33], [-0.26, 3.68, 9.4], [-1.54, 5.93, 9.35], [3.59, 1.58, 9.39], [2.3, 3.72, 9.39], [0.96, 5.86, 9.49], [6.13, 1.53, 9.4], [4.91, 3.74, 9.41], [3.62, 5.87, 9.33], [2.32, 7.98, 9.38], [-1.41, 1.48, 9.42], [-2.73, 3.75, 9.39], [-4.02, 5.9, 9.38], [1.07, 1.48, 9.43], [0.95, 2.93, 11.4], [-0.61, 5.08, 11.42], [-1.48, 7.37, 11.37], [3.62, 3.13, 11.39], [2.43, 5.28, 11.33], [-4.09, 4.46, 11.35], [-0.13, 0.32, 11.44], [7.14, 5.04, 11.4], [2.42, 0.72, 11.4], [-0.18, 9.46, 11.43], [0.92, 7.13, 11.68]]}, "notes_on_the_results": {"doubts": ["For Si in place of Cu, with one Cu vacancy, at the interface: its highest hop along [-101] moves 4 atoms at once, by 8.2 Å in all, in a cell only 9.1 Å wide, so its barrier may depend on that width.", "For Si in place of Cu, with one Cu vacancy, at the interface: its highest hop along [1-21] moves 4 atoms at once, by 8.2 Å in all, in a cell only 9.1 Å wide, so its barrier may depend on that width."]}, "run_times": ["search for forms and paths on the learned potential PET-MAD, 28 runs (107 to 161 atoms): 2 to 3,763 s each on 8 vCPUs (AMD EPYC, Intel Xeon).", "search for forms and paths on the learned potential PET-MAD, 2 runs (159 to 161 atoms): 3,584 to 7,105 s each on 16 vCPUs (Intel Xeon).", "force constants on the learned potential PET-MAD, from which DFT's optimiser starts, 28 runs (159 to 161 atoms): 47 to 460 s each on 8 vCPUs (AMD EPYC, Intel Xeon).", "r²SCAN relaxations of forms, paths and saddles in the DFT code, 35 runs (159 to 161 atoms): 10 to 175 s each on one H100.", "r²SCAN single point, with a search for lower electronic states, in the DFT code, 22 runs (107 to 161 atoms): 37 to 61 s each on one H100.", "PBEsol stresses of the perfect crystal, for its lattice, in the DFT code (1 atoms): 4 s on 16 vCPUs (AMD EPYC).", "PBEsol single point, with a search for lower electronic states, in the DFT code, 12 runs (107 to 161 atoms): 22 to 47 s each on one H100.", "RPBE stresses of the perfect crystal, for its lattice, in the DFT code (1 atoms): 5 s on 16 vCPUs (AMD EPYC).", "RPBE single point, with a search for lower electronic states, in the DFT code, 12 runs (107 to 161 atoms): 24 to 43 s each on one H100.", "r²SCAN single point, with a search for lower electronic states, in the DFT code (160 atoms): 44 s on one H200.", "PBEsol single point, with a search for lower electronic states, in the DFT code (160 atoms): 29 s on one H200.", "RPBE single point, with a search for lower electronic states, in the DFT code (160 atoms): 29 s on one H200.", "r²SCAN relaxations of forms, paths and saddles in the DFT code, 5 runs (107 to 108 atoms): 270 to 442 s each on 8 vCPUs (AMD EPYC 9755, Intel Xeon 6975P-C)."]}